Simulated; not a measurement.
{"series": "Ions by the loss of Cl from TaF₅₋ₙClₙ, in the gas", "what_changes": "the number of F ligands that Cl replaces, n", "about": "These values are gathered from the members' own records, and the series may have further members that aren't given here. A pair of members is compared in the methods that have both. The methods disagree on it if two put it in opposite orders, each by more than any stated margin, and it's otherwise too close to tell if one is within that margin. Signs are counted likewise. A percentage is null where the mean size is within the margin. Agreement between methods doesn't show that they're right.", "quantities": [{"quantity": "the threshold at 0 K of dissociative attachment, with the electron on what is lost, in eV", "methods_and_checks": ["A threshold is the least energy that an electron has to bring for the parts at rest, with no barrier or resonance calculated, and a negative one means that the step gives out energy. Single points in PySCF, in a triple-zeta basis with diffuse functions (quadruple zeta for CCSD(T)), on ωB97X-D3(BJ) structures, with a shared spin–orbit shift and, unless the value is vertical, zero-point energy. A member may never have been made. Each ion has the lowest form that any start reached. Other isomers weren't searched for, and may lie lower. Thresholds of attachment aren't checked against measurements."], "members": [{"member": "e⁻ + TaF4Cl → TaF4 + Cl⁻", "ωB97M-V": 0.66, "PBE0-D3(BJ)": 0.73, "r²SCAN-D4": 0.82, "B2GP-PLYP-D3(BJ)": 0.8, "CCSD(T)": 0.73}, {"member": "e⁻ + TaF3Cl2 → TaF3Cl + Cl⁻", "ωB97M-V": 0.53, "PBE0-D3(BJ)": 0.63, "r²SCAN-D4": 0.72, "B2GP-PLYP-D3(BJ)": 0.71, "CCSD(T)": 0.63}, {"member": "e⁻ + TaF2Cl3 → TaF2Cl2 + Cl⁻", "ωB97M-V": 0.35, "PBE0-D3(BJ)": 0.47, "r²SCAN-D4": 0.58, "B2GP-PLYP-D3(BJ)": 0.57, "CCSD(T)": 0.47}, {"member": "e⁻ + TaFCl4 → TaFCl3 + Cl⁻", "ωB97M-V": 0.16, "PBE0-D3(BJ)": 0.31, "r²SCAN-D4": 0.41, "B2GP-PLYP-D3(BJ)": 0.42, "CCSD(T)": 0.3}, {"member": "e⁻ + TaCl5 → TaCl4 + Cl⁻", "ωB97M-V": -0.07, "PBE0-D3(BJ)": 0.12, "r²SCAN-D4": 0.2, "B2GP-PLYP-D3(BJ)": 0.22, "CCSD(T)": 0.08}], "agreement": {"margin": 0.05, "all methods": {"on_each_member's_sign": {"agree": 4, "disagree": 1}, "on_each_pair's_order": {"agree": 10, "disagree": 0}}, "PBE0-D3(BJ) against ωB97M-V": {"on_each_member's_sign": {"agree": 4, "disagree": 1}, "on_each_pair's_order": {"agree": 10, "disagree": 0}, "mean_difference": 0.126, "mean_absolute_difference_as_percent_of_the_mean_size": 35.6, "mean_absolute_difference_in_changes_between_members_as_percent_of_their_mean_size": 15.8}, "r²SCAN-D4 against ωB97M-V": {"on_each_member's_sign": {"agree": 4, "disagree": 1}, "on_each_pair's_order": {"agree": 10, "disagree": 0}, "mean_difference": 0.22, "mean_absolute_difference_as_percent_of_the_mean_size": 62.1, "mean_absolute_difference_in_changes_between_members_as_percent_of_their_mean_size": 15.3}, "B2GP-PLYP-D3(BJ) against ωB97M-V": {"on_each_member's_sign": {"agree": 4, "disagree": 1}, "on_each_pair's_order": {"agree": 10, "disagree": 0}, "mean_difference": 0.218, "mean_absolute_difference_as_percent_of_the_mean_size": 61.6, "mean_absolute_difference_in_changes_between_members_as_percent_of_their_mean_size": 20.8}, "CCSD(T) against ωB97M-V": {"on_each_member's_sign": {"agree": 4, "disagree": 1}, "on_each_pair's_order": {"agree": 10, "disagree": 0}, "mean_difference": 0.116, "mean_absolute_difference_as_percent_of_the_mean_size": 32.8, "mean_absolute_difference_in_changes_between_members_as_percent_of_their_mean_size": 10.9}}}, {"quantity": "the threshold at 0 K of dissociative ionisation, in eV", "methods_and_checks": ["A threshold is the least energy that an electron has to bring for the parts at rest, with no barrier or resonance calculated, and a negative one means that the step gives out energy. Single points in PySCF, in a triple-zeta basis with diffuse functions (quadruple zeta for CCSD(T)), on ωB97X-D3(BJ) structures, with a shared spin–orbit shift and, unless the value is vertical, zero-point energy. A member may never have been made. Each ion has the lowest form that any start reached. Other isomers weren't searched for, and may lie lower. The check that follows covers only the members that are marked as within it. On 16 measured thresholds of dissociative ionisation (of halomethanes, three hydrides and three carbonyls), ωB97M-V is off by a mean of 0.25 eV (2.1%), which passes the limit of 3% that was set beforehand, as do its trends."], "members": [{"member": "e⁻ + TaF3Cl2 → TaF3Cl⁺ + Cl + 2 e⁻", "ωB97M-V": 11.66, "PBE0-D3(BJ)": 11.62, "r²SCAN-D4": 11.69, "B2GP-PLYP-D3(BJ)": 11.66, "CCSD(T)": 11.64}, {"member": "e⁻ + TaF2Cl3 → TaF2Cl2⁺ + Cl + 2 e⁻", "ωB97M-V": 11.39, "PBE0-D3(BJ)": 11.34, "r²SCAN-D4": 11.41, "B2GP-PLYP-D3(BJ)": 11.38, "CCSD(T)": 11.37}, {"member": "e⁻ + TaFCl4 → TaFCl3⁺ + Cl + 2 e⁻", "ωB97M-V": 11.08, "PBE0-D3(BJ)": 11.05, "r²SCAN-D4": 11.1, "B2GP-PLYP-D3(BJ)": 11.06, "CCSD(T)": 11.04}, {"member": "e⁻ + TaCl5 → TaCl4⁺ + Cl + 2 e⁻", "ωB97M-V": 10.77, "PBE0-D3(BJ)": 10.77, "r²SCAN-D4": 10.79, "B2GP-PLYP-D3(BJ)": 10.75, "CCSD(T)": 10.74}], "agreement": {"margin": 0.05, "all methods": {"on_each_member's_sign": {"agree": 4, "disagree": 0}, "on_each_pair's_order": {"agree": 6, "disagree": 0}}, "PBE0-D3(BJ) against ωB97M-V": {"on_each_member's_sign": {"agree": 4, "disagree": 0}, "on_each_pair's_order": {"agree": 6, "disagree": 0}, "mean_difference": -0.03, "mean_absolute_difference_as_percent_of_the_mean_size": 0.3, "mean_absolute_difference_in_changes_between_members_as_percent_of_their_mean_size": 5.4}, "r²SCAN-D4 against ωB97M-V": {"on_each_member's_sign": {"agree": 4, "disagree": 0}, "on_each_pair's_order": {"agree": 6, "disagree": 0}, "mean_difference": 0.0225, "mean_absolute_difference_as_percent_of_the_mean_size": 0.2, "mean_absolute_difference_in_changes_between_members_as_percent_of_their_mean_size": 1.0}, "B2GP-PLYP-D3(BJ) against ωB97M-V": {"on_each_member's_sign": {"agree": 4, "disagree": 0}, "on_each_pair's_order": {"agree": 6, "disagree": 0}, "mean_difference": -0.0125, "mean_absolute_difference_as_percent_of_the_mean_size": 0.1, "mean_absolute_difference_in_changes_between_members_as_percent_of_their_mean_size": 2.3}, "CCSD(T) against ωB97M-V": {"on_each_member's_sign": {"agree": 4, "disagree": 0}, "on_each_pair's_order": {"agree": 6, "disagree": 0}, "mean_difference": -0.0275, "mean_absolute_difference_as_percent_of_the_mean_size": 0.2, "mean_absolute_difference_in_changes_between_members_as_percent_of_their_mean_size": 2.3}}}, {"quantity": "the threshold at 0 K of dissociative attachment, with the electron on what remains, in eV", "methods_and_checks": ["A threshold is the least energy that an electron has to bring for the parts at rest, with no barrier or resonance calculated, and a negative one means that the step gives out energy. Single points in PySCF, in a triple-zeta basis with diffuse functions (quadruple zeta for CCSD(T)), on ωB97X-D3(BJ) structures, with a shared spin–orbit shift and, unless the value is vertical, zero-point energy. A member may never have been made. Each ion has the lowest form that any start reached. Other isomers weren't searched for, and may lie lower. Thresholds of attachment aren't checked against measurements."], "members": [{"member": "e⁻ + TaF3Cl2 → TaF3Cl⁻ + Cl", "ωB97M-V": 2.11, "PBE0-D3(BJ)": 2.39, "r²SCAN-D4": 2.6, "B2GP-PLYP-D3(BJ)": 2.26, "CCSD(T)": 2.06}, {"member": "e⁻ + TaF2Cl3 → TaF2Cl2⁻ + Cl", "ωB97M-V": 1.91, "PBE0-D3(BJ)": 2.19, "r²SCAN-D4": 2.35, "B2GP-PLYP-D3(BJ)": 2.12, "CCSD(T)": 1.9}, {"member": "e⁻ + TaFCl4 → TaFCl3⁻ + Cl", "note": "In ωB97M-V, TaFCl3⁻ is a mixture of spins (⟨S²⟩ is 0.18, against 0.00 for a pure singlet), and no energy is corrected for that.", "ωB97M-V": 1.76, "PBE0-D3(BJ)": 2.08, "r²SCAN-D4": 2.22, "B2GP-PLYP-D3(BJ)": 2.07, "CCSD(T)": 1.77}, {"member": "e⁻ + TaCl5 → TaCl4⁻ + Cl", "note": "The singlet of TaCl4⁻ lies too close to its triplet to be sure of its spin.", "ωB97M-V": 1.59, "PBE0-D3(BJ)": 1.84, "r²SCAN-D4": 2.07, "B2GP-PLYP-D3(BJ)": 1.98, "CCSD(T)": 1.78}], "agreement": {"margin": 0.05, "all methods": {"on_each_member's_sign": {"agree": 4, "disagree": 0}, "on_each_pair's_order": {"agree": 4, "disagree": 0, "too_close_to_tell": 2}}, "PBE0-D3(BJ) against ωB97M-V": {"on_each_member's_sign": {"agree": 4, "disagree": 0}, "on_each_pair's_order": {"agree": 6, "disagree": 0}, "mean_difference": 0.283, "mean_absolute_difference_as_percent_of_the_mean_size": 15.3, "mean_absolute_difference_in_changes_between_members_as_percent_of_their_mean_size": 12.3}, "r²SCAN-D4 against ωB97M-V": {"on_each_member's_sign": {"agree": 4, "disagree": 0}, "on_each_pair's_order": {"agree": 6, "disagree": 0}, "mean_difference": 0.468, "mean_absolute_difference_as_percent_of_the_mean_size": 25.4, "mean_absolute_difference_in_changes_between_members_as_percent_of_their_mean_size": 9.9}, "B2GP-PLYP-D3(BJ) against ωB97M-V": {"on_each_member's_sign": {"agree": 4, "disagree": 0}, "on_each_pair's_order": {"agree": 5, "disagree": 0, "too_close_to_tell": 1}, "mean_difference": 0.265, "mean_absolute_difference_as_percent_of_the_mean_size": 14.4, "mean_absolute_difference_in_changes_between_members_as_percent_of_their_mean_size": 48.0}, "CCSD(T) against ωB97M-V": {"on_each_member's_sign": {"agree": 4, "disagree": 0}, "on_each_pair's_order": {"agree": 5, "disagree": 0, "too_close_to_tell": 1}, "mean_difference": 0.035, "mean_absolute_difference_as_percent_of_the_mean_size": 3.5, "mean_absolute_difference_in_changes_between_members_as_percent_of_their_mean_size": 43.3}}}]}